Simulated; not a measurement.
{"formula": "Sr2AgSn3", "space_group": "Pmm2", "property": "electric field gradients and quadrupole couplings", "method": {"name": "r²SCAN", "program": "dft", "known_error": "In our tests on 74 crystals, 83 quadrupole couplings of various elements lay typically 10% from the measured ones, and within 25% four times in five, though small ones can be far off."}, "notes": ["The gradients are for atoms at rest. Vzz is the tensor's principal value of largest size. A coupling is the size of eQVzz/h, for the isotope's tabulated quadrupole moment Q (Stone, IAEA, INDC(NDS)-0833, 2021). A site's number counts its element's sites in the structure's order.", "Spin–orbit coupling is left out, which can move the gradients at and beside Sn. In our tests it moved some heavy elements' by next to nothing, and Bi's in Bi₂Se₃ by over half."], "caution": "Some of these results are doubtful; see the notes after them.", "values": {"sites": {"Sr1": {"Vzz_1e21_V_per_m2": 0.3, "asymmetry": 0.33, "Vzz_axis": "along a", "isotope": "87Sr", "quadrupole_coupling_size_MHz": 2.2, "highest_NQR_line_MHz": 0.363}, "Sr2": {"Vzz_1e21_V_per_m2": -0.95, "asymmetry": 0.08, "Vzz_axis": "along c", "isotope": "87Sr", "quadrupole_coupling_size_MHz": 7.04, "highest_NQR_line_MHz": 1.17}, "Ag": {"Vzz_1e21_V_per_m2": 11.4, "asymmetry": 0.51}, "Sn1": {"Vzz_1e21_V_per_m2": 16.9, "asymmetry": 0.65}, "Sn2": {"Vzz_1e21_V_per_m2": 16.2, "asymmetry": 0.56}, "Sn3": {"Vzz_1e21_V_per_m2": 10.4, "asymmetry": 0.91}}}, "structure": {"cell": {"a": 4.745, "b": 4.829, "c": 8.143}, "sites": [["Sr", "1a", 0, 0, 0], ["Sr", "1b", 0, 0.5, 0.4975], ["Ag", "1c", 0.5, 0, 0.3188], ["Sn", "1c", 0.5, 0, 0.6492], ["Sn", "1d", 0.5, 0.5, 0.18], ["Sn", "1d", 0.5, 0.5, 0.8364]], "relaxed_in": "r²SCAN", "starting_structure": "a calculated one from the Alexandria database"}, "ground_state": {"method": "r²SCAN", "program": "dft", "energy_above_hull_meV_per_atom": 39, "magnetic_order": "none"}, "notes_on_the_results": {"notes": ["At Ag, Sn1, Sn2 and Sn3, a coarser mesh of k-points may change the gradient by up to a quarter, or by 0.04 × 10²¹ V/m² where it is small.", "Where the asymmetry is near 1, Vzz's sign and axis say little."]}, "run_times": {"this_property": ["r²SCAN single point with electric field gradients (6 atoms, 2,016 k-points): 23 s on 16 vCPUs (AMD EPYC).", "r²SCAN single point with electric field gradients (6 atoms, 1,000 k-points): 48 s on 4 vCPUs (Intel Xeon).", "Together these used 9.3 vCPU-minutes."]}}